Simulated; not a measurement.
{"formula": "InNbB2O6", "space_group": "Pmn2_1", "property": "electronic permittivity and Born charges", "method": {"name": "HSE06 perturbation theory, with the ions held, on the structure from r²SCAN", "program": "dft", "known_error": "In our tests of HSE06 on 19 crystals without moments, the electronic permittivity was typically 2% from the measured one, and at worst 35% too low."}, "notes": ["The indices and the reflectance, at normal incidence, hold well below the gap and above the vibrations, and the polarisability is by Clausius and Mossotti's relation. A single permittivity is a mean over directions, and the single index and the reflectance follow from the mean electronic permittivity. The principal indices are listed lowest first, and the birefringence is their spread.", "Tensors have x along a and y in the plane of a and b, and a Born tensor is that of the atom at its site's listed position, with a row for each direction of the field. An element's sites are numbered in the structure's order.", "The structure's stability wasn't tested in HSE06.", "The remaining notes are on the crystal's structure and ground state.", "The gap in r²SCAN is typically 20 to 30% too narrow, by our tests."], "structure": {"cell": {"a": 7.544, "b": 3.966, "c": 9.432}, "sites": [["In", "2a", 0, 0.1335, 0], ["Nb", "2a", 0, 0.6795, 0.3902], ["B", "4b", 0.1652, 0.471, 0.6785], ["O", "2a", 0, 0.1303, 0.3936], ["O", "2a", 0, 0.4117, 0.7413], ["O", "4b", 0.1799, 0.6187, 0.5497], ["O", "4b", 0.1912, 0.6289, 0.2532]], "relaxed_in": "r²SCAN", "starting_structure": "a calculated one from the Open Quantum Materials Database"}, "values": {"electronic_permittivity": 3.73, "refractive_index": 1.93, "principal_refractive_indices": [1.903, 1.941, 1.949], "birefringence": 0.045, "reflectance_below_the_gap": 0.101, "electronic_polarisability_Å3_per_formula_unit": 16.0, "electronic_permittivity_tensor": [[3.8, 0, 0], [0, 3.77, 0], [0, 0, 3.62]], "born_charges_e": [{"site": "In", "mean": 1.81, "tensor": [[2.35, 0, 0], [0, 1.37, -0.39], [0, -0.25, 1.73]]}, {"site": "Nb", "mean": 6.65, "tensor": [[6.49, 0, 0], [0, 7.09, 0.08], [0, 0.08, 6.36]]}, {"site": "B", "mean": 2.69, "tensor": [[3.5, -0.4, 0.44], [-0.16, 1.27, -0.68], [0.26, -1.22, 3.3]]}, {"site": "O1", "mean": -2.52, "tensor": [[-1.03, 0, 0], [0, -5.39, -0.04], [0, -0.06, -1.13]]}, {"site": "O2", "mean": -1.98, "tensor": [[-3.04, 0, 0], [0, -0.85, 0.52], [0, 0.63, -2.06]]}, {"site": "O3", "mean": -2.31, "tensor": [[-2.6, -0.01, -0.91], [-0.22, -1.23, 0.58], [-0.7, 0.88, -3.1]]}, {"site": "O4", "mean": -2.36, "tensor": [[-3.29, 0.62, 1.56], [0.45, -1.14, -0.29], [1.6, -0.55, -2.65]]}]}, "ground_state": {"method": "r²SCAN", "program": "dft", "energy_above_hull_meV_per_atom": 55, "magnetic_order": "none"}, "run_times": {"this_property": ["HSE06 single point (20 atoms, 16 k-points): 18 s on 16 vCPUs (Intel Xeon).", "HSE06 DFPT permittivity and Born charges with their ground state (20 atoms, 16 k-points, further k-points of its own for the field's response): 2.2 min on 16 vCPUs (Intel Xeon).", "Together these used 41 vCPU-minutes."]}}